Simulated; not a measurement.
{"formula": "C28H20CoN8O12", "space_group": "C2", "property": "surface energy and band edges", "of": {"face": "(1 1 -1)", "terminations": ["H, with 2 C at 0.27 Å beneath it as cut", "2 O, with CN at 0.21 Å beneath it as cut"]}, "method": {"name": "r²SCAN+rVV10 on a slab", "program": "dft"}, "notes": ["The slab's two sides differ, so its energy and stress are their means, and any pair of numbers is in the order of the terminations.", "The slab is bare and stoichiometric. A learned potential (PET-OMat) chose its cut.", "The remaining notes are on the crystal's structure and ground state.", "Without a U, the gap in r²SCAN+rVV10 of a compound with moments on an open d shell can be several times too narrow.", "r²SCAN+rVV10 can choose the wrong magnetic order, or give one to a crystal that really has none."], "caution": "Some of these results are doubtful; see the notes after them.", "values": {"mean_surface_energy_J_per_m2": null, "ionisation_energy_eV": null, "electron_affinity_eV": null}, "structure": {"cell": {"a": 21.456, "b": 6.297, "c": 10.77, "beta": 104.29}, "sites": [["Co", "2a", 0, -0.0039, 0], ["C", "4c", 0.0176, 0.4742, 0.4536], ["C", "4c", 0.0172, 0.8545, 0.4534], ["C", "4c", 0.0353, 0.6638, 0.4061], ["C", "4c", 0.0377, 0.3728, 0.1568], ["C", "4c", 0.0724, 0.6744, 0.3041], ["C", "4c", 0.0821, 0.812, 0.9138], ["C", "4c", 0.1228, 0.1754, 0.1966], ["C", "4c", 0.1363, 0.3463, 0.2769], ["C", "4c", 0.1257, 0.6956, 0.8493], ["C", "4c", 0.1385, 0.7858, 0.7404], ["C", "4c", 0.1521, 0.4997, 0.8933], ["C", "4c", 0.1775, 0.6786, 0.6767], ["C", "4c", 0.191, 0.3984, 0.8259], ["C", "4c", 0.2046, 0.4823, 0.7164], ["O", "4c", 0.055, 0.9787, 0.8616], ["O", "4c", 0.0705, 0.7393, 0.0149], ["O", "4c", 0.1676, 0.9557, 0.5331], ["O", "4c", 0.2047, 0.1151, 0.9659], ["O", "4c", 0.2204, 0.6771, 0.5], ["O", "4c", 0.241, 0.6156, 0.1791], ["N", "4c", 0.0609, 0.1939, 0.122], ["N", "4c", 0.0818, 0.4704, 0.2493], ["N", "4c", 0.1896, 0.7784, 0.5621], ["N", "4c", 0.2204, 0.1948, 0.8745], ["H", "4c", 0.0094, 0.4375, 0.8847], ["H", "4c", 0.0312, 0.3249, 0.4178], ["H", "4c", 0.0304, 1.0027, 0.4157], ["H", "4c", 0.0469, 0.7768, 0.2263], ["H", "4c", 0.1196, 0.7466, 0.3404], ["H", "4c", 0.1175, 0.9372, 0.706], ["H", "4c", 0.1527, 0.0419, 0.1866], ["H", "4c", 0.1433, 0.4286, 0.9789], ["H", "4c", 0.1783, 0.3925, 0.3492], ["H", "4c", 0.2344, 0.399, 0.6646]], "relaxed_in": "r²SCAN+rVV10", "starting_structure": "a measured one from the Crystallography Open Database", "slab": {"atoms": 207, "thickness_A": 16.2, "surface_cell": {"a": 11.18, "b": 12.48, "gamma": 69.7}}}, "ground_state": {"method": "r²SCAN+rVV10", "program": "dft", "energy_above_hull_meV_per_atom": 407, "magnetic_order": "ferromagnetic", "kind_of_order_is_decided_in_this_method": false}, "notes_on_the_results": {"notes": ["As cut, the slab has an electric field inside, from a polar cut or from charge that passes between its sides, and it wasn't relaxed. Another termination of this face needn't have one. Such a field tilts a slab's levels, and makes its energy depend on its thickness. So its figures are unreliable, and none is given as a value.", "The cut breaks 1.5 C–N (1.45 to 1.47 Å), 0.8 Co–O (2.19 Å), 0.8 C–H (1.08 Å), 0.8 C–O (1.26 Å) and 0.8 O–N (1.23 Å) bonds per nm², for the two new faces together.", "The remaining notes are on the crystal's structure and ground state.", "Its volume ends 8% smaller than in the measured structure from which it began. The calculation leaves out thermal and zero-point expansion.", "The magnetic order is undecided, since the lowest states are too close to rank with confidence."], "on_the_method": {"known_error": "None applies, since it gives no value."}}, "run_times": {"this_property": ["The learned potential PET-OMat, first guess at the structure, which DFT may not use (69 atoms): 40 s on 4 vCPUs (AMD EPYC).", "The learned potential PET-OMat, screening and relaxations of candidate slabs, 6 runs: from 9 s (at most 96 atoms) to 19 min (at most 200 atoms, 6 faces) on 16 vCPUs, summing to 48 min.", "r²SCAN+rVV10 single point, 10 runs (spin-polarised): from 54 s (138 atoms, 3 k-points, cell with vacuum) to 44 min (207 atoms, 25 k-points, cell with vacuum) on 16 vCPUs, summing to 2.1 h.", "r²SCAN+rVV10 relaxation in a fixed cell, 2 runs (8 k-points, spin-polarised, cell with vacuum): 5.7 min (138 atoms, 10 steps) and 19 min (207 atoms, 8 steps) on 16 vCPUs.", "r²SCAN+rVV10 single point with band energies, 3 runs (spin-polarised): from 28 s (69 atoms, 12 k-points, bands at 1 k-point) to 7.2 min (207 atoms, 10 k-points, bands at 9 k-points, cell with vacuum) on 16 vCPUs (AMD EPYC), summing to 8.5 min.", "HSE06 single point with band energies (69 atoms, 12 k-points, bands at 2 k-points, spin-polarised): 95 s on 32 vCPUs (AMD EPYC).", "HSE06 single point (138 atoms, 3 k-points, spin-polarised, cell with vacuum): 7.3 min on 16 vCPUs (AMD EPYC).", "Together these used 59 vCPU-hours.", "These runs were for 3 cuts of its faces together."]}}